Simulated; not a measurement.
{"formula": "CrPd6Te2", "space_group": "I4mm", "property": "magnetocrystalline anisotropy and orbital moments", "method": {"name": "r²SCAN with spin–orbit coupling, in the projected form, by second variation, summed by tetrahedra", "program": "dft", "known_error": "On 20 ferromagnetic metals in our tests, given their measured structures and orders, it had the measured easy direction for 16 and the anisotropy constant within a factor of two for 10, but another order can reverse its sign. r²SCAN has no unique form for spins that can tilt. On 60 random magnets with small cells, in the DFT code but with smearing, older PAW data and coarser k-meshes, the spin–orbit part in its multicollinear form, which we trust less, differed from the projected form's by a median of 21%, and had the other sign for 6. In the projected form, second variation came within 10% of self-consistent runs for 56 of the 58 of those that had both."}, "notes": ["In the calculated order, spins are opposed in all of the Cr–Cr pairs at 4.02 Å and in none at 5.68 Å. The real crystal's pattern can be another.", "The anisotropy is for 0 K, and includes the dipolar energy. We haven't tested the orbital moments against measurements.", "An element's sites are numbered as they come in the structure.", "The remaining notes are on the crystal's structure and ground state.", "r²SCAN can give a metal moments that are too large, or that the real one lacks, and can choose the wrong order."], "values": {"anisotropy_constant_MJ_per_m3": 1.44, "anisotropy_energy_meV_per_magnetic_atom": 1.5, "easy_axis": "c", "hard_axis": "[110]", "direction_is_clear_of_the_k_point_error": true, "orbital_moments_μB": {"spins along c": {"Cr": 0.035, "Pd1": 0.004}, "spins along [1 −1 0]": {"Cr": 0.017, "Pd1": 0.003}}}, "structure": {"cell": {"a": 4.017, "c": 20.462}, "sites": [["Cr", "2a", 0, 0, 0], ["Pd", "2a", 0, 0, 0.196], ["Pd", "2a", 0, 0, 0.4982], ["Pd", "4b", 0, 0.5, 0.0906], ["Pd", "4b", 0, 0.5, 0.4061], ["Te", "2a", 0, 0, 0.3239], ["Te", "2a", 0, 0, 0.681]], "relaxed_in": "r²SCAN", "starting_structure": "a calculated one, made by putting other elements into a structure from the Materials Project or the Crystallography Open Database and relaxing it with the learned potential PET-OMat"}, "ground_state": {"method": "r²SCAN", "program": "dft", "energy_above_hull_meV_per_atom": 25, "magnetic_order": "antiferromagnetic"}, "notes_on_the_results": {"notes": ["Spin–orbit coupling is added to the collinear state by second variation. In r²SCAN the spin moments within atomic spheres are Cr ±3.44 μB.", "The easiest direction is c. Spins along [1 −1 0] cost 1.49 meV per magnetic atom more, and along [110], the hardest, 1.61. The barrier between the first two is K = 1.44 MJ/m³, to within about 0.15 from the k-points and how they are summed. The order has less symmetry than the crystal, and this is for the domain whose spins are reversed by the shortest step along [1 −1 1] and kept by that along [111].", "In meV per magnetic atom, the energy along [1 −1 0] less that along c is made of +1.17 from spin–orbit coupling in second variation with smearing, +0.30 from removing the smearing and +0.02 from the dipolar fields between the atoms (without a sample's shape). Half the change in each element's spin–orbit energy is Cr −0.18, Pd +1.32, Te +0.00. That splits what two elements cause together equally between them, and would add up to the first part if second order were exact.", "Orbital moments are means over a site's atoms, projected on orthogonalised (Löwdin) atomic orbitals, in second variation, and positive where parallel to the atom's spin.", "The dipolar part is summed over the spin density of the run without spin–orbit coupling. It leaves out each atom's field on itself, taking an atom to be all the points that lie nearest to it.", "In its projected form, r²SCAN sees the spin density only along the direction that is being tested, so a tilt of the spins away from that direction has no exchange field.", "The finest k-mesh has 5,103 points. The directions' energies are summed on it by tetrahedra, which have no smearing but converge more slowly with the k-mesh. The density, the spin and orbital moments and the elements' shares have a Gaussian smearing of 0.1 eV. The PAW data and the cutoff, of 528 eV, are the defaults of the DFT code."]}, "run_times": {"this_property": ["r²SCAN single point (18 atoms, 189 k-points, spin-polarised): 36 s on 16 vCPUs (Intel Xeon).", "NumPy and SciPy, dipolar sum over the spin density: 7 s on 16 vCPUs (Intel Xeon).", "r²SCAN single point with force-theorem magnetic anisotropy, continued from the converged state, 2 runs (18 atoms, 189 k-points, spin-polarised): 8.6 min (1,512-point k-mesh for the non-self-consistent bands) and 24 min (5,103-point k-mesh for the non-self-consistent bands) on 16 vCPUs (Intel Xeon).", "Together these used 8.8 vCPU-hours."]}}